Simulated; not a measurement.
{"formula": "Mg4ZrN4", "space_group": "P-1", "property": "point defect", "of": {"defect": "S on N's site", "site": ["N", "2i", 0.3465, 0.3388, 0.4947]}, "method": {"name": "HSE06 supercell at one k-point, with the atoms held where r²SCAN left them after a search in PBEsol, and corrected for its size", "program": "VASP 6.6.1, with our DFT code for the band gap and the permittivities, and pydefect 0.10.1 for the correction"}, "notes": ["Only the nearest neighbours are listed, so longer bonds may be left out.", "The remaining notes are on the crystal's structure and ground state.", "The gap in r²SCAN is typically 20 to 30% too narrow, by our tests."], "caution": "Some of these results are doubtful; see the notes after them.", "structure": {"cell": {"a": 5.596, "b": 5.639, "c": 8.385, "alpha": 70.53, "beta": 81.18, "gamma": 67.37}, "sites": [["Mg", "2i", 0.2175, 0.3341, 0.2824], ["Mg", "2i", 0.2402, 0.5535, 0.9287], ["Mg", "2i", 0.2445, 0.9963, 0.0808], ["Mg", "2i", 0.2572, 0.7359, 0.5003], ["Zr", "2i", 0.2306, 0.1092, 0.7172], ["N", "2i", 0.0056, 0.0846, 0.3043], ["N", "2i", 0.0219, 0.3168, 0.8826], ["N", "2i", 0.3465, 0.3388, 0.4947], ["N", "2i", 0.4952, 0.8009, 0.8993]], "relaxed_in": "r²SCAN", "starting_structure": "a calculated one from the Materials Project"}, "values": {"host_band_gap_eV": 2.41, "stable_charges": [1, 0], "transition_levels": [{"charges": "+1/0", "above_valence_band_eV": 2.38, "below_conduction_band_eV": 0.03, "kind": "shallow donor"}]}, "ground_state": {"method": "r²SCAN", "program": "our DFT code", "energy_above_hull_meV_per_atom": 115, "magnetic_order": "none"}, "notes_on_the_results": {"notes": ["Charges from +1 to −1 were calculated, in a supercell of 72 atoms whose images lie 10.4 Å apart. There, at one mean-value k-point, away from Γ, VASP relaxed twelve defect structures with PBEsol, and then, with r²SCAN, the best at each charge that the defect held. A relaxation stops, often at its first step in the second functional, once it is predicted to gain under 4 meV more in the first or 8 meV in the second, and that gain is counted. One that runs out of steps may have up to 50 meV left. The size correction (after Kumagai and Oba) uses a static permittivity of 12.3 to 16.7 by axis. Of three sites it is on the one that is lowest at a charge of +1, by 0.58 and 0.62 eV in PBEsol. Its other charges were started only there, and on another site its levels may differ. Of the four sites that N has, only three were calculated.", "VASP then ran HSE06 on two of the defect's structures and on the perfect cell, with the atoms held. Those are the states that were stable in r²SCAN or might become so, and the hybrid hasn't tested any other charge. The valence-band top is the perfect cell's highest level, moved by r²SCAN's step from its k-point to the true top, and the gap of 2.4 eV is HSE06's by our DFT code.", "As the Fermi level rises through the gap, the defect's charge goes from +1 to 0. (+1/0) is shallow: no deeper state of its electron was found, and a hydrogen-like model with a calculated band mass of 0.38 free-electron masses binds it by roughly 0.026 eV. No negative state was found to be stable in the gap.", "Counting from the valence-band top, the study from r²SCAN's energies, in the same gap, has (+1/0) shallow, about 0.026 eV from the conduction-band bottom by a hydrogen-like model.", "At a charge of +1, it has 3 Mg at 2.28 to 2.41 Å and 1 Zr at 2.47 Å, where N had 3 Mg at 2.03 to 2.11 Å and 1 Zr at 2.06 Å.", "In HSE06 some of the charge is in a band at a charge of 0, so that state is left out.", "At a charge of −1 the extra electrons spread widely from each of the search's usual starting structures that settled in PBEsol, whose conduction band lies too low. So four distorted starting structures were relaxed again at a k-point where that band lies 0.51 eV higher. None gave a settled structure with those electrons localised in the gap. A DX centre isn't ruled out.", "These further numbers aren't settled. A state at a charge of 0 isn't counted, since some of the charge is in a band. If it is counted, then by HSE06's own states, at +1 and 0, (+1/0) lies 0.35 eV inside the conduction band. The energy of so spread an electron depends on the cell. At its one k-point, the perfect crystal's lowest empty level lies 0.70 eV above the conduction-band bottom, and the electron gains up to 0.14 eV by exchange with itself.", "A shallow level's depth isn't the hybrid's own, since the model takes its mass and permittivity from the study in r²SCAN. HSE06 often makes so wide a gap too narrow, by a few tenths of an eV or, in the widest, by over 2 eV, so levels may lie further from one edge or both than is given, and one just inside the true gap may be missed."], "on_the_method": {"known_error": "Twenty donors' levels were 0.13 eV from measured ones on average, but the eight deeper than 0.1 eV were 0.3 off and the worst 1.2."}}, "run_times": {"this_property": ["Our DFT code, r²SCAN single point (18 atoms, 48 k-points): 8 s on 4 vCPUs (AMD EPYC 9R45).", "Our DFT code, HSE06 single point with band energies (18 atoms, 48 k-points, bands at 2 k-points): 1.9 min on 16 vCPUs (AMD EPYC).", "Our DFT code, r²SCAN single point with band energies (18 atoms, 90 k-points, bands at 4 k-points): 8 s on 16 vCPUs (AMD EPYC).", "Our DFT code, r²SCAN DFPT Γ-point phonons, permittivity and Born charges with their ground state (18 atoms, 75 k-points, further k-points of its own for the field's response): 71 s on 16 vCPUs (AMD EPYC).", "pydefect, finite-size charge corrections, 12 runs: 2 to 3 s each on 4 vCPUs, summing to 29 s.", "Its runs, timed or not, include those on the perfect crystal, and the semilocal search for the defect's structures."]}}